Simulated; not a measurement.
{"formula": "La2TaPt4Ge3", "space_group": "P-4m2", "property": "electric field gradients and quadrupole couplings", "method": {"name": "r²SCAN", "program": "dft", "known_error": "These runs use's own PAW data, which differ from the ground state's."}, "notes": ["The gradients are for atoms at rest. Vzz is the tensor's principal value of largest size. A coupling is the size of eQVzz/h, for the isotope's tabulated quadrupole moment Q (Stone, IAEA, INDC(NDS)-0833, 2021). A site's number counts its element's sites in the structure's order.", "Spin–orbit coupling is left out, which can move the gradients at and beside Ta and Pt. In our tests it moved some heavy elements' by next to nothing, and Bi's in Bi₂Se₃ by over half."], "caution": "Some of these results are doubtful; see the notes after them.", "structure": {"cell": {"a": 4.358, "c": 10.438}, "sites": [["La", "2g", 0, 0.5, 0.2563], ["Ta", "1a", 0, 0, 0], ["Pt", "1c", 0.5, 0.5, 0.5], ["Pt", "1d", 0, 0, 0.5], ["Pt", "2g", 0, 0.5, 0.8683], ["Ge", "1b", 0.5, 0.5, 0], ["Ge", "2g", 0, 0.5, 0.6291]], "relaxed_in": "r²SCAN", "starting_structure": "a calculated one from the Alexandria database"}, "values": {"sites": {"La": {"Vzz_1e21_V_per_m2": -3.82, "asymmetry": 0.97, "isotope": "139La", "quadrupole_coupling_size_MHz": 19.0, "highest_NQR_line_MHz": 3.66}, "Ta": {"Vzz_1e21_V_per_m2": null}, "Pt1": {"Vzz_1e21_V_per_m2": -3.45, "asymmetry": 0.0, "Vzz_axis": "along c"}, "Pt2": {"Vzz_1e21_V_per_m2": -2.02, "asymmetry": 0.0, "Vzz_axis": "along c"}, "Pt3": {"Vzz_1e21_V_per_m2": -7.73, "asymmetry": 0.63, "Vzz_axis": "at right angles to c"}, "Ge1": {"Vzz_1e21_V_per_m2": 1.51, "asymmetry": 0.0, "isotope": "73Ge", "quadrupole_coupling_size_MHz": 7.17, "highest_NQR_line_MHz": 1.19}, "Ge2": {"Vzz_1e21_V_per_m2": -2.05, "asymmetry": 0.29, "isotope": "73Ge", "quadrupole_coupling_size_MHz": 9.73, "highest_NQR_line_MHz": 1.61}}}, "ground_state": {"method": "r²SCAN", "program": "dft", "energy_above_hull_meV_per_atom": 73, "magnetic_order": "none"}, "notes_on_the_results": {"notes": ["In 10²¹ V/m², Vzz comes out as −0.36 (asymmetry 0.00) at Ta. That isn't given as a value, since it changes much with the k-points.", "By Löwdin's projections in the DFT code, Pt1's d orbitals hold 8.99 electrons, and dxy + dx²−y² − (dxz + dyz)/2 − dz² is +0.02, with z along the axis of Vzz; Pt2's d orbitals hold 9.00 electrons, and dxy + dx²−y² − (dxz + dyz)/2 − dz² is 0.00, with z along the axis of Vzz; Pt3's d orbitals hold 8.82 electrons, and dxy + dx²−y² − (dxz + dyz)/2 − dz² is −0.12, with z along the axis of Vzz. These counts move charge from anions to cations, so they compare only between sites with like neighbours, and to about 0.03 electron. A positive imbalance makes Vzz more positive, but uneven p orbitals, which aren't counted, often outweigh it.", "The gradient at Pt1, Pt2 and Pt3 is what is left of large parts that cancel.", "At La, Ge1 and Ge2, a coarser mesh of k-points may change the gradient by up to a quarter, or by 0.04 × 10²¹ V/m² where it is small.", "We haven't compared a gradient at Pt1, Pt2 and Pt3 with measurement, so the known error doesn't cover it.", "Where the asymmetry is near 1, Vzz's sign and axis say little."]}, "run_times": {"this_property": ["r²SCAN single point with electric field gradients (10 atoms, 1,960 k-points): 3.4 min on 4 vCPUs (Intel Xeon).", "r²SCAN single point with electric field gradients on a coarser k-mesh as a check (10 atoms, 968 k-points): 90 s on 4 vCPUs (Intel Xeon).", "r²SCAN single point (10 atoms, 432 k-points): 26 s on 4 vCPUs (AMD EPYC).", "Together these used 21 vCPU-minutes."]}}